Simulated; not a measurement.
{"formula": "CsLaZnTe3", "space_group": "Cmcm", "property": "refractive index and optical absorption", "method": {"name": "r²SCAN+rVV10 by independent particles, moved to HSE06's gap, without excitons, local fields, phonons or spin–orbit coupling", "program": "dft", "known_error": "In our tests on 54 crystals with direct gaps over 1.2 eV, it missed the refractive index measured below the gap by 3% on average, while Abbe numbers were about a quarter too high, and absorption near the edge was often only half the measured."}, "notes": ["If p, d or f levels of Te form a band edge, spin–orbit coupling mixes them, which can brighten a weak or forbidden transition, though not one that parity forbids, and can shrink the spread between polarisations. r²SCAN+rVV10 misplaces the f levels of La, so the transitions from or to them are unreliable.", "The onsets share the error of HSE06's gap. In our tests on 150 semiconductors to which it gave 1 to 4 eV, HSE06 missed the measured gap by 0.3 eV on average, and was up to about 1 eV too narrow in ionic ones.", "The remaining notes are on the crystal's structure and ground state.", "The gap in r²SCAN+rVV10 is typically 20 to 30% too narrow, by our tests.", "With spin–orbit coupling a gap in r²SCAN+rVV10 is usually too narrow, so it needn't be nearer the real one than the gap without."], "caution": "Some of these results are doubtful; see the notes after them.", "structure": {"cell": {"a": 4.548, "b": 16.606, "c": 12.138}, "sites": [["Cs", "4c", 0, 0.2582, 0.25], ["La", "4a", 0, 0, 0], ["Zn", "4c", 0, 0.5414, 0.25], ["Te", "4c", 0, 0.9426, 0.25], ["Te", "8f", 0, 0.3723, 0.5671]], "relaxed_in": "r²SCAN+rVV10", "starting_structure": "a measured one from the Crystallography Open Database"}, "values": {"refractive_index_at_long_wavelengths": 2.49, "electronic_permittivity": 6.19, "refractive_index_at_589_nm": 2.75, "refractive_index_at_589_nm_by_polarisation": {"along a": 2.82, "along b": 2.6, "along c": 2.83}, "birefringence_at_long_wavelengths": 0.158, "birefringence_at_589_nm": 0.234, "abbe_number": null, "onset_of_direct_absorption_at_1_per_μm_eV": 2.49, "onset_above_band_gap_eV": 0.23, "onset_of_direct_absorption_at_10_per_μm_eV": 2.92, "direct_absorption_at_589_nm_per_μm": 0, "efficiency_of_an_ideal_solar_cell_0.5_μm_thick_by_direct_absorption_percent": 11.5}, "ground_state": {"method": "r²SCAN+rVV10", "program": "dft", "energy_above_hull_meV_per_atom": 0, "magnetic_order": "none"}, "notes_on_the_results": {"notes": ["Every transition is moved up by 0.36 eV, which makes the least direct gap 2.29 eV, as in HSE06. The band gap in HSE06 is 2.27 eV, and without phonons nothing is absorbed between the two.", "The transition across r²SCAN+rVV10's least direct gap, at Γ, is weak: its Kane energy 2|p|²/m is 0.12 eV, as a mean over polarisations (0.36 along a, 0.00 along b and 0.00 along c). The first transition at that point whose mean Kane energy is 1 eV or more lies 0.28 eV higher.", "Some polarisation reaches 1 per μm at 2.45 eV, and at 2.58 eV all of them do, a spread of 0.13 eV. By axis, it is first reached at 2.45 eV along a, 2.58 eV along b and 2.51 eV along c.", "Up to 9 eV, the mean ε₂, smoothed, has peaks of 8.2 at 3.7 eV, 9.3 at 4.3 eV and 9.1 at 5.5 eV.", "The mean index rises by 0.3256 from 656 to 486 nm, for an Abbe number of 5.4, which doesn't count, since the crystal absorbs at or near those wavelengths.", "Sunlight (AM1.5G) offers 9.5 mA/cm² above the band gap of 2.27 eV, of which a film 500 nm thick on a mirror, with no reflection at its front, absorbs 6.4. With only the radiative loss of a perfect absorber with that gap, a film's efficiency would be 11.5%.", "Spin–orbit coupling, which is left out, narrows the least direct gap by 0.23 eV, and may move the onsets by as much. The absorption at 589 nm could then be much stronger."]}, "run_times": {"this_property": ["HSE06 single point with band energies (12 atoms, 24 k-points, bands at 3 k-points): 20 s on 16 vCPUs (AMD EPYC 9R45).", "r²SCAN+rVV10 single point with independent-particle optics, 2 runs (12 atoms, 48 k-points): 62 s (1 k-point for the optics, 50 empty bands) and 11 min (101 empty bands) on 4 vCPUs (AMD EPYC).", "Together these used 55 vCPU-minutes."]}}